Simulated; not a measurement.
{"formula": "Ba3Hf2O5S2", "space_group": "I4/mmm", "property": "refractive index and optical absorption", "method": {"name": "r²SCAN by independent particles, moved to HSE06's gap, without excitons, local fields, phonons or spin–orbit coupling", "program": "dft", "known_error": "In our tests on 54 crystals with direct gaps over 1.2 eV, it missed the refractive index measured below the gap by 3% on average, while Abbe numbers were about a quarter too high, and absorption near the edge was often only half the measured."}, "notes": ["The onsets share the error of HSE06's gap. In our tests on 150 semiconductors to which it gave 1 to 4 eV, HSE06 missed the measured gap by 0.3 eV on average, and was up to about 1 eV too narrow in ionic ones.", "The remaining notes are on the crystal's structure and ground state.", "The gap in r²SCAN is typically 20 to 30% too narrow, by our tests.", "With spin–orbit coupling a gap in r²SCAN is usually too narrow, so it needn't be nearer the real one than the gap without."], "caution": "Some of these results are doubtful; see the notes after them.", "values": {"refractive_index_at_long_wavelengths": 2.14, "electronic_permittivity": 4.58, "refractive_index_at_589_nm": 2.2, "refractive_index_at_589_nm_by_polarisation": {"across c": 2.19, "along c": 2.23}, "birefringence_at_long_wavelengths": 0.026, "birefringence_at_589_nm": 0.034, "abbe_number": 25, "onset_of_direct_absorption_at_1_per_μm_eV": 3.79, "onset_above_band_gap_eV": 0.04, "onset_of_direct_absorption_at_10_per_μm_eV": 4.52, "direct_absorption_at_589_nm_per_μm": 0, "efficiency_of_an_ideal_solar_cell_0.5_μm_thick_by_direct_absorption_percent": 0.3}, "structure": {"cell": {"a": 4.26, "c": 24.191}, "sites": [["Ba", "2a", 0, 0, 0], ["Ba", "4e", 0, 0, 0.1731], ["Hf", "4e", 0, 0, 0.4154], ["O", "2b", 0, 0, 0.5], ["O", "8g", 0, 0.5, 0.084], ["S", "4e", 0, 0, 0.3073]], "relaxed_in": "r²SCAN", "starting_structure": "a calculated one from the Alexandria database"}, "ground_state": {"method": "r²SCAN", "program": "dft", "energy_above_hull_meV_per_atom": 57, "magnetic_order": "none"}, "notes_on_the_results": {"notes": ["Every transition is moved up by 0.72 eV, which makes the least direct gap 3.77 eV, as in HSE06. That is also its band gap, to within 0.02 eV.", "The transition across r²SCAN's least direct gap, at Γ, is weak: its Kane energy 2|p|²/m is 0.99 eV, as a mean over polarisations (0.19 across c and 2.6 along c). Several states lie at each end, and the Kane energy is summed over those at one end. The first transition at that point whose mean Kane energy is 1 eV or more lies 0.37 eV higher.", "Some polarisation reaches 1 per μm at 3.77 eV, and at 4.09 eV all of them do, a spread of 0.32 eV. By axis, it is first reached at 4.09 eV across c and 3.77 eV along c.", "Up to 11 eV, the mean ε₂, smoothed, has peaks of 3.3 at 5.3 eV and 7.4 at 7.8 eV.", "Spin–orbit coupling, which is left out, narrows the least direct gap by 0.15 eV, and may move the onsets by as much."]}, "run_times": {"this_property": ["HSE06 single point with band energies (12 atoms, 25 k-points, bands at 3 k-points): 19 s on 16 vCPUs (AMD EPYC).", "r²SCAN single point with independent-particle optics, 2 runs (12 atoms, 100 k-points): 16 s (1 k-point for the optics, 47 empty bands) and 5.6 min (69 empty bands) on 4 vCPUs (AMD EPYC).", "Together these used 28 vCPU-minutes."]}}